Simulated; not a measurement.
{"formula": "Gd2BiO2", "space_group": "I4/mmm", "property": "magnetic ordering temperature, exchange couplings and magnons", "method": {"name": "r²SCAN linear response, with a classical Monte Carlo", "program": "The DFT code and UppASD 6.0.2"}, "notes": ["The spins are turned slightly, with all the electrons free to relax, and the energy is mapped on E = −Σ J e·e over pairs of unit vectors, so a positive J favours parallel spins.", "The Curie–Weiss temperature is much rougher than an ordering temperature, and can have the wrong sign where couplings compete.", "A coupling's neighbours are the number of such pairs that an atom of its first site has, on average.", "The values leave out spin–orbit coupling.", "The remaining notes are on the crystal's structure and ground state.", "Without a U, r²SCAN can turn an insulating oxide or halide with moments into a metal.", "r²SCAN can choose the wrong magnetic order in a metal."], "caution": "Some of these results are doubtful; see the notes after them.", "structure": {"cell": {"a": 3.909, "c": 13.64}, "sites": [["Gd", "4e", 0, 0, 0.3335], ["Bi", "2a", 0, 0, 0], ["O", "4d", 0, 0.5, 0.25]], "relaxed_in": "r²SCAN", "starting_structure": "a calculated one from the Materials Project"}, "values": {"neel_temperature_K": 17, "mean_field_temperature_K": 27, "curie_weiss_temperature_K": -36, "model_keeps_the_order": true, "magnon_bandwidth_meV": 3.0, "fastest_magnon_speed_km_per_s": 1.2, "mean_spins_with_what_they_induce_μB": {"Gd": 7.0}, "chief_couplings": [{"pair": "Gd–Gd", "distance_Å": 3.58, "neighbours": 4, "spins": "half opposed", "J_meV": -1.44}, {"pair": "Gd–Gd", "distance_Å": 3.91, "neighbours": 4, "spins": "opposed", "J_meV": -0.88}, {"pair": "Gd–Gd", "distance_Å": 4.54, "neighbours": 1, "spins": "opposed", "J_meV": -0.24}, {"pair": "Gd–Gd", "distance_Å": 5.53, "neighbours": 4, "spins": "parallel", "J_meV": 0.09}, {"pair": "Gd–Gd", "distance_Å": 5.99, "neighbours": 4, "spins": "parallel", "J_meV": 0.32}, {"pair": "Gd–Gd", "distance_Å": 7.16, "neighbours": 4, "spins": "opposed", "J_meV": -0.39}]}, "measured": ["The measured magnetic order is antiferromagnetic, from a kink in the magnetisation, on a powder (quoted by Shibata et al., arXiv:1705.09774, 2017).", "A real order can be non-collinear, or repeat over a longer distance than any of the few arrangements that are calculated.", "Measured: Curie-Weiss temperature -25 K (ThCr2Si2 type).", "Measured: Néel temperature 10.1 K (ThCr2Si2 type)."], "ground_state": {"method": "r²SCAN", "program": "dft", "energy_above_hull_meV_per_atom": 0, "magnetic_order": "antiferromagnetic"}, "notes_on_the_results": {"notes": ["An oxide or a halide without a gap is often a false metal, whose couplings can be far from the real crystal's.", "In this calculation it is a metal.", "All of one atom's couplings add up to: Gd +6.97 meV. In such a sum each counts as positive where it favours this order. The model fades them out between 12 and 24 Å, and each sum is of the faded ones, though the chief couplings are given whole. In the model, parallel spins lie 8.2 meV per spin above this order, with the structure held.", "This order isn't quite stable in the model, but cooling it in UppASD finds nothing that is lower by a thousandth of its energy. But the DFT code, with all the couplings that its k-mesh gives and none faded out, warned that the order is unstable. So it is doubtful that the order holds, though the model keeps it.", "In one direction its order has next to no stiffness, since its layers or chains are hardly coupled or since couplings cancel, and a lone layer or chain of such spins never quite orders. So the Monte Carlo's figure is only an estimate: the temperature at which the order spreads across the finite sample that was simulated, or across one of its layers. Whether and where the real crystal orders would depend on its anisotropy and on quantum fluctuations, which are left out. Couplings that oppose this order cancel 34% of those that favour it. The Monte Carlo's figure is sensitive to errors in that share.", "The magnons are from linear spin-wave theory without anisotropy. The long waves' speed in the slowest direction couldn't be settled. The higher magnons would be broadened by the electrons' spin flips.", "The response is on a k-mesh of 540 points, with a smearing of 0.1 eV.", "A metal's distant couplings converge slowly. In our test on 142 metals of up to 16 atoms, by the force theorem, a k-mesh 1.5 times as fine, with the couplings faded out by 36 Å, changed the mean-field temperature by a median 1%. It changed those stiffnesses and magnon speeds that we would give as values by a median 3%, and one in ten by over 14%, and it reversed the order's stability against small turns in 9 of the metals."]}, "run_times": {"this_property": ["r²SCAN single point (10 atoms, 72 k-points, spin-polarised, light settings): 15 s on 4 vCPUs (AMD EPYC).", "r²SCAN single point with exchange couplings (10 atoms, 540 k-points, spin-polarised): 14 min on 16 vCPUs (Intel Xeon).", "UppASD, classical Heisenberg Monte Carlo temperature scan with the model's ground state and spin waves (4 spins and 2,236 couplings per cell, supercells of some thousands of spins): 7.5 min on 2 vCPUs (AMD EPYC).", "Together these used 4.0 vCPU-hours."]}}